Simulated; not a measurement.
{"title": "On β-ZrF₄(100) with one added ZrF₄ unit, one Zr atom takes 2 CO", "sort": "ligand addition", "process": "A model of a step in thermal atomic layer etching. Materials and reagents are varied systematically, so this pair needn't be a known or workable etch.", "surface": "β-ZrF₄(100) with one added ZrF₄ unit. The reacting atom is the added Zr. As prepared it has 6 F as neighbours, of which 2 F are terminal. But the starting surface here is a rebuilt form that a search found, 0.06 eV below the prepared one in r²SCAN+rVV10, in which the Zr atom has 6 F as neighbours.", "notation": "Each energy is that of its equation's right side less the left, so it's negative where energy is released. What isn't in square brackets is a gas.", "series": [{"series": "On fluorides and fluorinated surfaces, a metal atom takes 2 CO", "what_changes": "the surface", "here": "β-ZrF₄(100) with one added ZrF₄ unit"}, {"series": "On surfaces of ZrF₄, a metal atom takes 2 CO", "what_changes": "the face or the site", "here": "β-ZrF₄(100) with one added ZrF₄ unit"}, {"series": "On β-ZrF₄(100) with one added ZrF₄ unit, one Zr atom takes 2 of a neutral base", "what_changes": "the ligand", "here": "CO"}, {"series": "On β-ZrF₄(100) with one added ZrF₄ unit, one Zr atom takes one CO after another", "what_changes": "their number", "here": 2}], "method": {"slab": "The slab was cut from the crystal, at r²SCAN+rVV10's lattice, as a stoichiometric and nonpolar one whose ending the learned potential PET-MAD chose. Both its sides were relaxed in r²SCAN+rVV10 before its lowest atoms were held. One formula unit was then put on top, in the lowest place that the potential found, as a model of a rough surface. A search with that potential then led to a lower form of its top, which DFT confirmed and relaxed. For this record DFT relaxed all but the 54 held atoms of the slab's 165 (Zr₃₃F₁₃₂), in a periodic cell of 12.59 by 12.59 Å at 75° (1.54 nm²) that is 35 Å high.", "dft": "Plane-wave PAW DFT in our DFT code, with a cutoff of 570 eV (around which the plane waves fade out), the Γ point alone, Gaussian smearing of 0.02 eV and a dipole correction. Each gas is one molecule in a box, at the same cutoff. Structures were converged on r²SCAN+rVV10's own forces, to 0.03 eV/Å unless a doubt says otherwise, by our optimiser, in which a learned potential only chooses the next point. Each energy is then a single point with a search for lower electronic states, magnetic ones included. The values in HSE06-D3(BJ), rev-vdW-DF2, RPBE and ωB97M-V are such single points on r²SCAN+rVV10's structures, and not those methods' own minima or saddles. RPBE has no dispersion term, so can put a state that dispersion binds, as it does a large adsorbed molecule, far too high.", "search": "Each changed surface was searched with the potential PET-MAD-S 1.6, learned from r²SCAN without spin, with D3(BJ) added, in 144 to 480 relaxations from random starts, short hot dynamics, ligands placed anew and hops of anions. Only forms in which every ligand is whole and bonded to the reacting atom, and no other metal atom has moved by over 1.6 Å, were counted. Those counts include a deeper search, from new starts and with more moves of anions, for the surface with 2 CO on its Zr atom and the surface without its Zr atom and 4 F. The vacancy was also searched without the limit on moves, which gained 0.1 eV at most. More starts were then made from these states' forms and their relatives' (with other ligands, or more or fewer, on this slab or a like one), and most were first relaxed and ranked with a second learned potential. Such a start led DFT to the given form of [the starting surface]. This record's counts and times leave out that ranking, and the starts that weren't kept. Molecules' shapes and spins were searched with the learned potential OrbMol-v2. DFT relaxed the lowest one or few of each, and its own lowest is given. A lower form may exist.", "crystal": "The bulk crystal is ZrF₄ in the space group C2/c, relaxed in r²SCAN+rVV10, with a 3×3×4 mesh of k-points."}, "known_errors": ["This sort of step hasn't been checked against measurements on surfaces.", "A search with twice the effort and another seed led DFT to a form of one of the changed surfaces over 0.1 eV lower in 11 of 46 repeated cases (by up to 1.33 eV). Those repeats were made without any deeper search. On halides, slabs with 1.5 to 2.1 times the atoms changed 12 cases' energies by 0.076 eV on average (2.1% of their mean size), and by at most 0.22. VASP, on the same structures and where it found the same total moments, changed 26 cases' energies by 0.035 eV on average (1.3% of their mean size), and by at most 0.18. A finer k-mesh changed 24 cases' energies by 0.007 eV on average (0.2% of their mean size), and by at most 0.08.", "With two or more ligands on the atom, one search alone can miss a far lower form. ", "Molecules and crystals passed our check of the changes between like cases, against measured or tabulated enthalpies, which include the vibrations that these energies lack. r²SCAN+rVV10's mean errors, with their shares of the enthalpies' mean size, were 0.17 eV (5%) for 19 sublimations of halides, 0.10 eV (9%) for 13 gaseous dimers and adducts, 0.31 eV (33%) for 9 gas reactions that each exchange two to four F for Cl (half of it from InF₃ alone) and 0.33 eV (35%) for 4 reactions that form gaseous acetylacetonates. In the first two groups its values mostly lie above the enthalpies. On r²SCAN+rVV10's structures the four shares were 4, 8, 50 and 52% in HSE06-D3(BJ); 11, 10, 39 and 46% in rev-vdW-DF2; 43, 42, 41 and 53% in RPBE; 4, 5, 35 and 24% in ωB97M-V.", "Energies are electronic ones, extrapolated to no smearing, with no zero-point, thermal or entropy terms and no spin–orbit coupling. They hold for this slab and coverage, and the slab's size wasn't varied for this case.", "These are differences between minima. No barrier was calculated, nor any decomposition of the ligands, and each gas is the one written molecule, though some would condense or form larger ones."], "values": [{"quantity": "energy to take up the last ligand", "definition": "[the surface with 1 CO on its Zr atom] + CO → [the surface with 2 CO on its Zr atom]", "eV": {"r²SCAN+rVV10": -0.44, "HSE06-D3(BJ)": -0.3, "rev-vdW-DF2": -0.26, "RPBE": 0.41, "ωB97M-V": -0.37}, "agreement": "The 4 methods with dispersion agree on the sign, and span 0.18 eV, or 41% of r²SCAN+rVV10's value. RPBE, without dispersion, has the opposite sign to r²SCAN+rVV10."}, {"quantity": "energy for the atom to leave with its ligands", "definition": "[the surface with 2 CO on its Zr atom] → [the surface without its Zr atom and 4 F] + ZrF₄(CO)₂", "eV": {"r²SCAN+rVV10": 2.37, "HSE06-D3(BJ)": 1.89, "rev-vdW-DF2": 1.54, "RPBE": -0.62, "ωB97M-V": 2.3}, "agreement": "The 4 methods with dispersion agree on the sign, and span 0.83 eV, or 35% of r²SCAN+rVV10's value. RPBE, without dispersion, has the opposite sign to r²SCAN+rVV10."}, {"quantity": "energy for the atom to leave as its plain halide", "definition": "[the starting surface] → [the surface without its Zr atom and 4 F] + ZrF₄", "eV": {"r²SCAN+rVV10": 2.1, "HSE06-D3(BJ)": 1.54, "rev-vdW-DF2": 1.21, "RPBE": -0.87, "ωB97M-V": 2.12}, "agreement": "The 4 methods with dispersion agree on the sign, and span 0.91 eV, or 43% of r²SCAN+rVV10's value. RPBE, without dispersion, has the opposite sign to r²SCAN+rVV10."}, {"quantity": "energy of the whole removal from this site", "definition": "[the starting surface] + 2 CO → [the surface without its Zr atom and 4 F] + ZrF₄(CO)₂", "eV": {"r²SCAN+rVV10": 1.48, "HSE06-D3(BJ)": 1.01, "rev-vdW-DF2": 0.73, "RPBE": -1.01, "ωB97M-V": 1.58}, "agreement": "The 4 methods with dispersion agree on the sign, and span 0.85 eV, or 57% of r²SCAN+rVV10's value. RPBE, without dispersion, has the opposite sign to r²SCAN+rVV10."}, {"quantity": "energy of the whole removal from the bulk crystal", "definition": "[one Zr atom's share of the bulk crystal] + 2 CO → ZrF₄(CO)₂", "eV": {"r²SCAN+rVV10": 1.97, "HSE06-D3(BJ)": 1.76, "rev-vdW-DF2": 1.41, "RPBE": 0.24, "ωB97M-V": 2.08}, "agreement": "The 4 methods with dispersion agree on the sign, and span 0.67 eV, or 34% of r²SCAN+rVV10's value. RPBE, without dispersion, has the same sign as r²SCAN+rVV10."}], "notes": ["HSE06-D3(BJ), rev-vdW-DF2 and above all RPBE put the prepared surface below the rebuilt one, which shifts their values wherever only one side is rebuilt.", "With 2 CO, 1 of the surface's own F has gone to a new site, and that state's energy includes this, on which the methods can differ much."], "states": {"about": "All of these are r²SCAN+rVV10's, unless a key names another method. An atom's number is its place in the cell, and a bonded neighbour is any atom within about 1.3 times the sum of the covalent radii. A slab's gap and edges are those of the whole thin slab at its k-points, surface states and underside included, so they aren't the material's own. Where a molecule has no bound empty level, its LUMO is a state of its box. The dipole is the whole cell's, and is positive where its positive end is on top. Numbers differ from state to state. Positions are those of the reacting atom, its ligands and their bonded neighbours, or of the atoms around a vacancy, with the vacuum along +z.", "each": [{"state": "the starting surface", "formula": "Zr₃₃F₁₃₂", "other_starts_relaxed_by_dft_lie_higher_by_eV": [0.06], "bonded_neighbours_Å": {"Zr161": "F164 1.88, F146 2.00, F165 2.04, F162 2.07, F141 2.07, F163 2.08"}, "bonds_that_tie_it_to_the_surface_Å": {"Zr161": [2.0, 2.04, 2.07, 2.07, 2.08]}, "bader_charges_e": {"Zr161": 2.88}, "gap_eV": {"r²SCAN+rVV10": 5.35, "HSE06-D3(BJ)": 6.89}, "band_edges_from_the_vacuum_eV": {"r²SCAN+rVV10": {"highest_filled": -10.2, "lowest_empty": -4.84}, "HSE06-D3(BJ)": {"highest_filled": -11.37, "lowest_empty": -4.48}}, "dipole_e_Å": 0.36, "positions_Å": "F141 9.02 8.54 17.37; F146 10.94 7.50 18.76; Zr161 9.47 8.69 19.39; F162 7.69 9.72 19.18; F163 10.50 10.39 18.79; F164 9.75 8.88 21.24; F165 8.31 7.00 19.41"}, {"state": "the surface with 1 CO on its Zr atom", "formula": "Zr₃₃COF₁₃₂", "other_starts_relaxed_by_dft_lie_higher_by_eV": [0.08, 0.12, 0.22], "bonded_neighbours_Å": {"Zr161": "F164 1.89, F162 1.89, F146 2.07, F141 2.14, F165 2.16, F163 2.30, C166 2.54"}, "bonds_that_tie_it_to_the_surface_Å": {"Zr161": [2.07, 2.14, 2.16, 2.3]}, "ligands'_bonds_to_metal_atoms_Å": ["CO: C166–Zr161 2.54"], "rise_from_its_starting_place_Å": 0.48, "bader_charges_e": {"Zr161": 2.83, "C166": 1.2, "sum over the ligands": 0.06}, "gap_eV": {"r²SCAN+rVV10": 5.26, "HSE06-D3(BJ)": 6.73}, "dipole_e_Å": 0.14}, {"state": "the surface with 2 CO on its Zr atom", "formula": "Zr₃₃C₂O₂F₁₃₂", "other_starts_relaxed_by_dft_lie_higher_by_eV": [0.04, 0.05, 0.05], "bonded_neighbours_Å": {"Zr161": "F164 1.90, F162 1.97, F146 2.02, F165 2.05, F141 2.08, C166 2.56, C168 2.59"}, "bonds_that_tie_it_to_the_surface_Å": {"Zr161": [1.97, 2.02, 2.05, 2.08]}, "ligands'_bonds_to_metal_atoms_Å": ["CO: C166–Zr161 2.56", "CO: C168–Zr161 2.59"], "rise_from_its_starting_place_Å": 0.33, "bader_charges_e": {"Zr161": 2.82, "C166": 1.19, "C168": 1.19, "sum over the ligands": 0.13}, "gap_eV": {"r²SCAN+rVV10": 5.55, "HSE06-D3(BJ)": 7.05}, "band_edges_from_the_vacuum_eV": {"r²SCAN+rVV10": {"highest_filled": -9.84, "lowest_empty": -4.29}, "HSE06-D3(BJ)": {"highest_filled": -10.98, "lowest_empty": -3.92}}, "dipole_e_Å": 0.83, "positions_Å": "F141 7.66 9.50 19.15; F146 10.52 7.56 18.35; Zr161 9.44 8.58 19.72; F162 10.02 10.16 18.69; F164 9.18 9.04 21.55; F165 8.20 6.99 19.42; C166 11.78 9.20 20.55; O167 12.72 9.57 21.04; C168 10.49 6.62 21.05; O169 10.91 5.82 21.72"}, {"state": "CO", "formula": "CO", "bader_charges_e": {"C1": 1.21}}, {"state": "the surface without its Zr atom and 4 F", "formula": "Zr₃₂F₁₂₈", "other_starts_relaxed_by_dft_lie_higher_by_eV": [0.28], "bonded_neighbours_Å": {"F141": "Zr21 1.88", "F160": "Zr23 1.87", "Zr21": "F141 1.88, F142 1.91, F114 2.12, F111 2.14, F127 2.17, F110 2.21, F128 2.25", "Zr30": "F147 1.87, F128 2.02, F117 2.04, F134 2.04, F139 2.05, F109 2.12", "Zr26": "F148 1.87, F118 2.07, F122 2.08, F120 2.08, F125 2.10, F126 2.15, F121 2.20", "Zr22": "8 F at 2.07 to 2.14"}, "gap_eV": {"r²SCAN+rVV10": 5.56, "HSE06-D3(BJ)": 7.06}, "dipole_e_Å": 0.02, "positions_Å": "Zr21 5.99 9.62 17.95; Zr22 8.85 8.41 15.14; Zr26 12.36 7.21 17.04; Zr30 7.30 5.73 17.91; F141 6.92 10.15 19.50; F160 11.33 11.30 18.92"}, {"state": "ZrF₄(CO)₂", "formula": "ZrC₂O₂F₄", "bonded_neighbours_Å": {"Zr1": "F4 1.91, F2 1.91, F5 1.92, F3 1.92, C8 2.72, C6 2.72"}, "bader_charges_e": {"Zr1": 2.75, "F2": -0.7, "F3": -0.71, "F4": -0.7, "F5": -0.71, "C6": 1.2, "C8": 1.2}, "homo_lumo_gap_eV": {"r²SCAN+rVV10": 6.58, "HSE06-D3(BJ)": 8.1}, "positions_Å": "Zr1 7.55 9.55 7.51; F2 6.56 8.16 6.66; F3 6.70 9.93 9.19; F4 7.16 11.00 6.32; F5 9.42 9.13 7.31; C6 8.89 11.68 8.54; O7 9.42 12.59 8.93; C8 7.97 7.35 9.05; O9 8.11 6.42 9.65"}, {"state": "ZrF₄", "formula": "ZrF₄", "bonded_neighbours_Å": {"Zr1": "F5 1.90, F3 1.90, F2 1.90, F4 1.90"}, "bader_charges_e": {"Zr1": 2.75, "F5": -0.69}}]}, "run_times": ["r²SCAN+rVV10 relaxation in our DFT code, with the learned potential PET-MAD choosing the steps, 14 runs (160 to 169 atoms): 61 to 419 s each on 16 vCPUs (AMD EPYC, AMD EPYC 9755, Intel Xeon).", "r²SCAN+rVV10 single point in our DFT code, with a search for lower electronic states, 14 runs (160 to 169 atoms): 142 to 334 s each on 16 vCPUs (AMD EPYC, AMD EPYC 9755, Intel Xeon).", "search for low forms with the learned potential PET-MAD and D3(BJ), 7 runs (160 to 169 atoms): 2,262 to 4,687 s each on 16 vCPUs (AMD EPYC, Intel Xeon).", "search for low forms with the learned potential PET-MAD and D3(BJ) (165 atoms): 3,458 s on 32 vCPUs (AMD EPYC).", "rev-vdW-DF2 single point in our DFT code, with a search for lower electronic states, 5 runs (160 to 169 atoms): 96 to 228 s each on 16 vCPUs (AMD EPYC, AMD EPYC 9755, Intel Xeon, Intel Xeon 6975P-C).", "RPBE single point in our DFT code, with a search for lower electronic states, 5 runs (160 to 169 atoms): 77 to 208 s each on 16 vCPUs (AMD EPYC, AMD EPYC 9755, Intel Xeon, Intel Xeon 6975P-C).", "HSE06-D3(BJ) single point in our DFT code, with a search for lower electronic states, 2 runs (165 to 169 atoms): 23 to 24 s each on one H100.", "ωB97M-V single point in our DFT code, with a search for lower electronic states, 3 runs (165 to 169 atoms): 78 to 80 s each on one H100.", "HSE06-D3(BJ) single point in our DFT code, with a search for lower electronic states (167 atoms): 1,953 s on 16 vCPUs (Intel Xeon).", "a run of our DFT code that needed more memory (167 atoms): 2,630 s on 16 vCPUs (Intel Xeon 6975P-C).", "search for a molecule's low forms with the learned potential OrbMol-v2, 3 runs (3 to 9 atoms): 7 to 18 s each on 8 vCPUs (AMD EPYC, Intel Xeon).", "r²SCAN+rVV10 relaxation of a molecule in our DFT code, with the learned potential OrbMol-v2 choosing the steps, 3 runs (2 to 9 atoms): 11 to 41 s each on 16 vCPUs (AMD EPYC).", "r²SCAN+rVV10 single point of a molecule in our DFT code, with a search for lower electronic states, 3 runs (2 to 9 atoms): 36 to 65 s each on 8 vCPUs (AMD EPYC).", "rev-vdW-DF2 single point of a molecule in our DFT code, with a search for lower electronic states, 3 runs (2 to 9 atoms): 18 to 64 s each on 8 vCPUs (AMD EPYC, Intel Xeon).", "RPBE single point of a molecule in our DFT code, with a search for lower electronic states, 3 runs (2 to 9 atoms): 11 to 32 s each on 8 vCPUs (AMD EPYC).", "HSE06-D3(BJ) single point of a molecule in our DFT code, with a search for lower electronic states (2 atoms): 18 s on 8 vCPUs (AMD EPYC).", "ωB97M-V single point of a molecule in our DFT code, with a search for lower electronic states (2 atoms): 92 s on 8 vCPUs (AMD EPYC).", "HSE06-D3(BJ) single point in our DFT code, with a search for lower electronic states, 2 runs (160 atoms): 21 to 22 s each on one H200.", "ωB97M-V single point in our DFT code, with a search for lower electronic states, 2 runs (160 atoms): 59 to 61 s each on one H200.", "HSE06-D3(BJ) single point of a molecule in our DFT code, with a search for lower electronic states, 2 runs (5 to 9 atoms): 12 to 15 s each on one H200.", "ωB97M-V single point of a molecule in our DFT code, with a search for lower electronic states, 2 runs (5 to 9 atoms): 14 s each on one H200.", "r²SCAN+rVV10 single point of the bulk crystal in our DFT code, with a search for lower electronic states (30 atoms): 18 s on 16 vCPUs (AMD EPYC).", "rev-vdW-DF2 single point of the bulk crystal in our DFT code, with a search for lower electronic states (30 atoms): 11 s on 16 vCPUs (AMD EPYC).", "RPBE single point of the bulk crystal in our DFT code, with a search for lower electronic states (30 atoms): 10 s on 16 vCPUs (AMD EPYC).", "HSE06-D3(BJ) single point of the bulk crystal in our DFT code, with a search for lower electronic states (30 atoms): 23 s on one H200.", "ωB97M-V single point of the bulk crystal in our DFT code, with a search for lower electronic states (30 atoms): 36 s on one H200."]}